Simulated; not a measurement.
{"formula": "Zr2AuSb3", "space_group": "P-4m2", "property": "plasma frequency and Fermi velocity", "method": {"name": "r²SCAN", "program": "The DFT code and BoltzTraP2 26.3.1", "known_error": "In our tests on 28 metals, its plasma frequencies missed the measured ones by 13% in the median and were mostly too high, most of all in the magnets Fe and FeSn, at 1.7 and 2.6 times the measured."}, "notes": ["BoltzTraP2 interpolated the bands from 360 irreducible k-points. The sums over the Fermi surface are at 300 K, without spin–orbit coupling. The plasma frequency is Drude's, unscreened. All electrons are taken to have one mean free path λ, which isn't calculated. Correlations that make electrons heavier are left out."], "values": {"plasma_frequency_eV": 4.07, "rms_fermi_velocity_1e5_m_per_s": 5.45, "resistivity_times_mean_free_path_1e-16_ohm_m2": 19.9, "lowest_plasma_frequency_eV": 1.98, "highest_plasma_frequency_eV": 4.78, "resistivity_times_mean_free_path_along_best_axis_1e-16_ohm_m2": 15.6, "resistivity_times_mean_free_path_along_worst_axis_1e-16_ohm_m2": 43.7}, "structure": {"cell": {"a": 4.005, "c": 8.648}, "sites": [["Zr", "2g", 0, 0.5, 0.2679], ["Au", "1a", 0, 0, 0], ["Sb", "1b", 0.5, 0.5, 0], ["Sb", "2g", 0, 0.5, 0.6236]], "relaxed_in": "r²SCAN", "starting_structure": "a calculated one, made by putting other elements into a structure from the Materials Project or the Crystallography Open Database and relaxing it with the learned potential PET-OMat"}, "ground_state": {"method": "r²SCAN", "program": "dft", "energy_above_hull_meV_per_atom": 21, "magnetic_order": "none"}, "notes_on_the_results": {"notes": ["The plasma frequency is 4.78 eV in the ab plane and 1.98 along c, with a root mean square of 4.07. On their own k-mesh, these sums have 0.49 states per eV and atom at the Fermi level.", "The resistivity times λ is 15.6 × 10⁻¹⁶ Ω m² in the ab plane and 43.7 along c, with a harmonic mean of 19.9."]}, "run_times": {"this_property": ["r²SCAN single point with band energies, 2 runs (6 atoms, 294 k-points): 16 s (bands at 65 k-points) and 19 s (bands at 147 k-points) on 4 vCPUs (AMD EPYC).", "r²SCAN single point with band energies, 3 runs (6 atoms, 294 k-points): from 11 s (bands at 360 k-points) to 15 s (bands at 320 k-points) on 16 vCPUs (AMD EPYC), summing to 39 s.", "BoltzTraP2, band interpolation and Boltzmann transport, 3 runs (6 atoms, 4 bands): from 5 s (65 irreducible k-points) to 7 s (360 irreducible k-points) on 4 vCPUs (AMD EPYC), summing to 18 s.", "Together these used 14 vCPU-minutes."]}}